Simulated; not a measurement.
{"formula": "Ni3VTe2S2", "space_group": "Cmm2", "property": "magnetic ordering temperature, exchange couplings and magnons", "method": {"name": "r²SCAN linear response, with a classical Monte Carlo", "program": "The DFT code and UppASD 6.0.2"}, "notes": ["The spins are turned slightly, with all the electrons free to relax, and the energy is mapped on E = −Σ J e·e over pairs of unit vectors, so a positive J favours parallel spins.", "The model leaves out anisotropy, which can hold a collinear order against a small gain.", "The Curie–Weiss temperature is much rougher than an ordering temperature, and can have the wrong sign where couplings compete.", "A coupling's neighbours are the number of such pairs that an atom of its first site has, on average.", "An element's sites are numbered as they come in the structure.", "The values leave out spin–orbit coupling.", "The remaining notes are on the crystal's structure and ground state.", "Without a U, r²SCAN can turn an insulating sulfide or selenide with moments into a metal, as r²SCAN did GaV₄S₈ in our tests, though most such metals had no gap in HSE06 either."], "caution": "Some of these results are doubtful; see the notes after them.", "values": {"curie_temperature_K": null, "mean_field_temperature_K": null, "curie_weiss_temperature_K": 113, "model_keeps_the_order": false, "magnon_bandwidth_meV": null, "mean_spins_with_what_they_induce_μB": {"Ni1": 0.75, "Ni2": 0.67}, "chief_couplings": [{"pair": "Ni1–Ni2", "distance_Å": 3.65, "neighbours": 4, "J_meV": 7.58}, {"pair": "Ni1–Ni2", "distance_Å": 4.08, "neighbours": 4, "J_meV": 6.74}, {"pair": "Ni1–Ni2", "distance_Å": 6.77, "neighbours": 4, "J_meV": -1.53}, {"pair": "Ni2–Ni2", "distance_Å": 3.82, "neighbours": 2, "J_meV": 0.08}, {"pair": "Ni2–Ni2", "distance_Å": 3.89, "neighbours": 2, "J_meV": 7.0}, {"pair": "Ni2–Ni2", "distance_Å": 7.65, "neighbours": 2, "J_meV": -5.64}, {"pair": "Ni2–Ni2", "distance_Å": 7.72, "neighbours": 4, "J_meV": -2.13}, {"pair": "Ni2–Ni2", "distance_Å": 7.72, "neighbours": 4, "J_meV": 0.03}, {"pair": "Ni2–Ni2", "distance_Å": 11.47, "neighbours": 2, "J_meV": 1.77}]}, "structure": {"cell": {"a": 7.646, "b": 7.784, "c": 5.462}, "sites": [["Ni", "2a", 0, 0, 0], ["Ni", "4c", 0.25, 0.25, 0.444], ["V", "2a", 0, 0, 0.4819], ["Te", "4e", 0, 0.2685, 0.7445], ["S", "4d", 0.2317, 0, 0.2456]], "relaxed_in": "r²SCAN", "starting_structure": "a calculated one from the Open Quantum Materials Database"}, "ground_state": {"method": "r²SCAN", "program": "dft", "energy_above_hull_meV_per_atom": 86, "magnetic_order": "ferromagnetic", "kind_of_order_is_decided_in_this_method": false}, "notes_on_the_results": {"notes": ["In this calculation it is a metal. The moment on V (0.25 μB) counts as induced, and not as a spin. Induced moments are by Hirshfeld's partitioning.", "All of one atom's couplings add up to: Ni1 +43.7, Ni2 +20.4 meV. The model fades them out between 12 and 24 Å, and each sum is of the faded ones, though the chief couplings are given whole.", "Cooled in UppASD, the model ends in a spiral with a period of about 15 Å, 8.9 meV per spin below this order. That gain is 38.7% of the cooled state's energy. In that state the Ni1–Ni2 pairs at 6.77 Å that are parallel in this order have a mean cosine of −0.71, and the Ni2–Ni2 pairs at 7.65 Å that are parallel in this order have a mean cosine of −1.00.", "In a classical Monte Carlo (UppASD) the cooled state orders at 122 K, against 178 K in mean field. Since that state isn't the collinear order that was calculated, neither of its temperatures is given as a value. Couplings from small turns may not hold so far from the calculated order, so they suggest only that turning some spins would lower it. Moments this small change their size as they turn, which the model leaves out, so the temperatures may be wrong by a factor of two or more.", "The response is on a k-mesh of 729 points, with a smearing of 0.1 eV.", "A metal's distant couplings converge slowly. In our test on 142 metals of up to 16 atoms, by the force theorem, a k-mesh 1.5 times as fine, with the couplings faded out by 36 Å, changed the mean-field temperature by a median 1%. It changed those stiffnesses and magnon speeds that we would give as values by a median 3%, and one in ten by over 14%, and it reversed the order's stability against small turns in 9 of the metals.", "The remaining notes are on the crystal's structure and ground state.", "The magnetic order is undecided, since the lowest states are too close to rank with confidence. DFT often gives a metal weak moments that the real one lacks, so this one's may not be real."]}, "run_times": {"this_property": ["r²SCAN single point (8 atoms, 96 k-points, spin-polarised, light settings): 15 s on 4 vCPUs (Intel Xeon).", "r²SCAN single point with exchange couplings (8 atoms, 9×9×9 k-mesh, spin-polarised): 12 min on 16 vCPUs (Intel Xeon).", "UppASD, classical Heisenberg Monte Carlo temperature scan with the model's ground state (3 spins and 1,634 couplings per cell, supercells of some thousands of spins): 10 min on 2 vCPUs (AMD EPYC).", "Together these used 3.5 vCPU-hours."]}}